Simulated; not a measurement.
{"title": "HF splitting its H–F bond over TiF₂ and O, with H₂O as the proton's relay, on fluorinated anatase TiO₂(101), with 5.2 terminal F and 5.2 bridging F per nm²", "sort": "a cation's further halogenation", "process": "chemical etching, by neutral molecules or atoms in a vacuum, with no ions, light or solvent", "equation": "*TiF₂ + *O + HF(g) + H₂O(g) → *TiF₂–F + *O–H + H₂O(g), where F157 is shared with Ti121", "notation": "A star marks an atom that is bound to the rest of the solid, a dot a dangling bond, and (g) one molecule or atom in the gas. A cation is written with every halogen that touches it, shared ones included, and without its other anions, so that isn't its valence.", "surface": "fluorinated anatase TiO₂(101), with 5.2 terminal F and 5.2 bridging F per nm².", "molecules": ["HF, hydrogen fluoride", "H₂O, water"], "series": [{"series": "A molecule parts over two of the surface's atoms (the etchant: HF; the surface: fluorinated anatase TiO₂(101), with 5.2 terminal F and 5.2 bridging F per nm²; the site: 1; the cation's halogens: F₂; the atoms to which its halves are drawn: Ti and O)", "what_changes": "the proton's relay", "here": "H₂O"}, {"series": "A molecule parts over two of the surface's atoms (the etchant: HF; the proton's relay: H₂O; the cation's halogens: F₂; the atoms to which its halves are drawn: a cation and O)", "what_changes": "the surface and its site", "here": "fluorinated anatase TiO₂(101), with 5.2 terminal F and 5.2 bridging F per nm²; site 1, Ti and O"}], "method": {"slab": "The slab was cut from the bulk crystal, with 4 corrugated layers, of which the lowest is held. Some of the top layer's O were each exchanged for two F, at places that were sought with the learned potential PET-MAD and ranked in r²SCAN+rVV10. Its back has the same ending, which is held too. For this record DFT relaxed all but the 42 held atoms of the slab's 156 (Ti₄₈O₈₄F₂₄), in a periodic cell of 11.33 by 10.25 Å at 90° (1.16 nm²) that is 30 Å high.", "dft": "Plane-wave PAW DFT, with a cutoff of 570 eV (around which the plane waves fade out), the Γ point alone, Gaussian smearing of 0.01 eV and a dipole correction. Each gas is one molecule in a box, at the same cutoff. Structures were converged on r²SCAN+rVV10's own forces, to 0.03 eV/Å unless a doubt says otherwise, by our optimiser, in which a learned potential only chooses the next point. Each energy is then a single point with a search for lower electronic states, magnetic ones included. The values in HSE06-D3(BJ), rev-vdW-DF2, RPBE and ωB97M-V are such single points on r²SCAN+rVV10's structures, and not those methods' own minima or saddles. RPBE has no dispersion term, so can put a state that dispersion binds, as it does a large adsorbed molecule, far too high.", "search": "Paths were searched with the potential PET-MAD (PET-MAD-S 1.6, learned from r²SCAN without spin), with D3(BJ) added. From 4 choices of reacting atoms it relaxed 164 poses with the bonds half made, tried to climb from 14 of them to saddles, and drove the bonds from 16 other starts, and found 22 paths, repeats included. 6 of the lowest paths were then tried in DFT. The record gives one that runs downhill from the gas if there is one, and otherwise the lowest, preferring those without side reactions. Each saddle has a negative curvature in DFT, and was followed down on both sides. A lower path, or another reaction altogether, may exist. Any barrier between the gas and the path's start wasn't searched for in DFT. Beside those counts, a second search from 31 new starts, with another learned potential, offered DFT two further paths. The lowest product was also sought by a second search, from new starts.", "zero_point_terms": "They are harmonic, from the vibrations of 14 atoms at and around the reacting bonds, with all the others held.", "warnings": "The optimiser's points go through the program's interface for dynamics, which can warn of a trajectory's energy whenever the search jumps to an unrelated structure. A real change of electronic state at a given structure shows against its single point, and is then listed as a doubt."}, "known_errors": ["This sort of step hasn't been checked against measurements. Where 17 saddles from the same search were set against experiments, mostly for small molecules on silicon and metals, r²SCAN+rVV10's energy from the gas was off by 0.38 eV on average (70% of their mean size), and too low in 16.", "In a random 44 steps with a whole barrier, a harder search from another seed moved that by a mean 0.04 eV (3%), and lowered no highest saddle by over 0.05 eV, but in two it found only a barrier 0.3 or 0.5 eV (5 or 48%) higher. Of eight with a partial or stray path, it lowered one by 1.05 eV (75% of those barriers' mean). Of 11 with no barrier, it gave a saddle in one. ", "Energies are electronic ones, extrapolated to no smearing, with no zero-point, thermal or entropy terms and no spin–orbit coupling. They hold for this slab and coverage, and the slab's size wasn't varied for this case."], "doubts": ["Some of these results are doubtful; see the notes after them."], "reacting_bonds": {"mechanism_searched": "The molecule's F goes to Ti. Its H goes to O. The proton goes by way of H₂O, which takes it and gives up one of its own.", "site_and_mechanism": "over two bonded atoms", "bonds_to_form": ["Ti139–F157", "O159–H158", "O133–H160"], "bonds_to_break": ["F157–H158", "O159–H160"], "bonds_free_to_break_or_stay": ["Ti139–O133"]}, "outcome": "One saddle was found on the path. The step's largest rise is from the adsorbed complex to the products apart. The path's end is barely a minimum, and would hardly last.", "values": [{"quantity": "barrier, for a later part of the step", "definition": "The energy of the saddle less that of the adsorbed complex. The path itself starts 0.11 eV above the latter, and no barrier between those two was calculated.", "eV": {"r²SCAN+rVV10": 0.66, "HSE06-D3(BJ)": 0.76, "rev-vdW-DF2": 0.75, "RPBE": 1.17, "ωB97M-V": 0.73}, "agreement": "The slab's 4 methods with dispersion span 0.10 eV, or 15% of r²SCAN+rVV10's value.", "zero_point_term_to_add_eV": {"r²SCAN+rVV10": 0.04}}, {"quantity": "saddle's energy from the gas, for a later part of the step", "definition": "The energy of the saddle less that of the reactants apart. It's negative where the saddle lies below the gas's level.", "eV": {"r²SCAN+rVV10": -0.31, "HSE06-D3(BJ)": 0.09, "rev-vdW-DF2": 0.0, "RPBE": 1.19, "ωB97M-V": 0.0}, "agreement": "The slab's 4 methods with dispersion disagree on the sign, and span 0.40 eV, or 129% of r²SCAN+rVV10's value. RPBE, without dispersion, has the opposite sign to r²SCAN+rVV10.", "zero_point_term_to_add_eV": {"r²SCAN+rVV10": 0.21}}, {"quantity": "reverse barrier, for a part of the step", "definition": "The energy of the saddle less that of the path's end.", "eV": {"r²SCAN+rVV10": 0.03, "HSE06-D3(BJ)": 0.02, "rev-vdW-DF2": 0.04, "RPBE": 0.16, "ωB97M-V": 0.03}, "agreement": "The slab's 4 methods with dispersion span 0.02 eV.", "zero_point_term_to_add_eV": {"r²SCAN+rVV10": 0.0}}, {"quantity": "largest rise", "definition": "Each method's own largest rise from one state to a later one, between the reactants and the products, among the states that it calculated. In r²SCAN+rVV10 it's from the adsorbed complex to the products apart.", "eV": {"r²SCAN+rVV10": 1.4, "HSE06-D3(BJ)": 1.42, "rev-vdW-DF2": 1.39, "RPBE": 1.29, "ωB97M-V": 1.33}, "agreement": "The slab's 4 methods with dispersion span 0.09 eV, or 6% of r²SCAN+rVV10's value.", "zero_point_term_to_add_eV": {"r²SCAN+rVV10": -0.03}}, {"quantity": "adsorption energy", "definition": "The energy of the adsorbed complex less that of the reactants apart. It's negative where the gas binds, before it reacts. Only places near the reacting sites were searched.", "eV": {"r²SCAN+rVV10": -0.97, "HSE06-D3(BJ)": -0.67, "rev-vdW-DF2": -0.75, "RPBE": 0.01, "ωB97M-V": -0.72}, "agreement": "The slab's 4 methods with dispersion agree on the sign, and span 0.30 eV, or 31% of r²SCAN+rVV10's value.", "zero_point_term_to_add_eV": {"r²SCAN+rVV10": 0.17}}, {"quantity": "reaction energy", "definition": "The energy of the products apart less that of the reactants apart. It's negative where the step releases energy. The surface after was relaxed from this path's end, and may not be in its lowest form.", "eV": {"r²SCAN+rVV10": 0.43, "HSE06-D3(BJ)": 0.75, "rev-vdW-DF2": 0.64, "RPBE": 1.29, "ωB97M-V": 0.6}, "agreement": "The slab's 4 methods with dispersion agree on the sign, and span 0.32 eV, or 74% of r²SCAN+rVV10's value. RPBE, without dispersion, has the same sign as r²SCAN+rVV10.", "zero_point_term_to_add_eV": {"r²SCAN+rVV10": 0.14}}, {"quantity": "reaction energy before anything leaves", "definition": "The energy of the path's end less that of the reactants apart.", "eV": {"r²SCAN+rVV10": -0.34, "HSE06-D3(BJ)": 0.06, "rev-vdW-DF2": -0.04, "RPBE": 1.03, "ωB97M-V": -0.03}, "agreement": "The slab's 4 methods with dispersion disagree on the sign, and span 0.40 eV, or 118% of r²SCAN+rVV10's value. RPBE, without dispersion, has the opposite sign to r²SCAN+rVV10.", "zero_point_term_to_add_eV": {"r²SCAN+rVV10": 0.2}}, {"quantity": "desorption energy of what leaves", "definition": "The energy of the products apart less that of the path's end. It includes the surface's relaxation afterwards, and no barrier to it was searched for.", "eV": {"r²SCAN+rVV10": 0.76, "HSE06-D3(BJ)": 0.69, "rev-vdW-DF2": 0.67, "RPBE": 0.26, "ωB97M-V": 0.63}, "agreement": "The slab's 4 methods with dispersion agree on the sign, and span 0.13 eV, or 17% of r²SCAN+rVV10's value. RPBE, without dispersion, has the same sign as r²SCAN+rVV10.", "zero_point_term_to_add_eV": {"r²SCAN+rVV10": -0.06}}], "notes": ["A separate search over sites and conformers found no product of this equation alone that lies more than 0.05 eV below this path's.", "No rate is given, since the barrier or the vibrations that were calculated don't support one."], "states": {"about": "All of these are r²SCAN+rVV10's, unless a key names another method. An atom's number is its place in the cell, and a bonded neighbour is any atom within about 1.3 times the sum of the covalent radii, which at a saddle can be a mere contact. Energies count from the surface before the step, with any arriving gas far away. An imaginary wavenumber is from DFT's curvature along a direction that the optimiser's model gave, so its size is a lower limit. Stiff vibrations are the harmonic ones above 1300 cm⁻¹, of the atoms around the reacting bonds alone. A slab's gap and edges are those of the whole thin slab at its k-points, surface states and underside included, so they aren't the material's own. Where a molecule has no bound empty level, its LUMO is a state of its box. The dipole is the whole cell's, and is positive where its positive end is on top.", "in_order": [{"state": "the surface before the step", "is": "a minimum", "lengths_Å": {"Ti139–O133": 1.93}, "bonded_neighbours_Å": {"O133": "Ti139 1.93, Ti142 1.93, Ti126 2.00", "Ti139": "F151 1.75, F148 1.99, O133 1.93, O135 1.93, O127 1.97, O119 2.07"}, "bader_charges_e": {"O133": -1.18, "Ti139": 2.42}, "gap_eV": {"r²SCAN+rVV10": 2.93, "HSE06-D3(BJ)": 4.08}, "band_edges_from_the_vacuum_eV": {"r²SCAN+rVV10": {"highest_filled": -9.69, "lowest_empty": -6.76}, "HSE06-D3(BJ)": {"highest_filled": -10.56, "lowest_empty": -6.49}}, "dipole_e_Å": -0.01}, {"state": "the first arriving gas", "is": "a molecule of HF", "lengths_Å": {"F157–H158": 0.92}, "stiff_vibrations_per_cm": [4095], "bonded_neighbours_Å": {"F157": "H158 0.92", "H158": "F157 0.92"}, "bader_charges_e": {"F157": -0.72, "H158": 0.72}, "homo_lumo_gap_eV": {"r²SCAN+rVV10": 9.73, "HSE06-D3(BJ)": 10.74}}, {"state": "the second arriving gas", "is": "a molecule of H₂O", "lengths_Å": {"O159–H160": 0.96}, "stiff_vibrations_per_cm": [1643, 3811, 3912], "bonded_neighbours_Å": {"O159": "H160 0.96, H161 0.96", "H160": "O159 0.96"}, "bader_charges_e": {"O159": -1.14, "H160": 0.57}, "homo_lumo_gap_eV": {"r²SCAN+rVV10": 7.22, "HSE06-D3(BJ)": 7.97}}, {"state": "the adsorbed complex", "is": "a minimum off the path, the lowest that was found with the gas whole, which may lie at another site", "energy_eV": -0.97, "lengths_Å": {"O159–H158": 1.21, "F157–H158": 1.14, "O159–H160": 0.97, "F157–Ti139": 2.05, "H161–F155": 1.73}, "stiff_vibrations_per_cm": [1324, 1362, 1571, 1649, 3530, 3765], "bonded_neighbours_Å": {"Ti139": "F151 1.78, F148 1.96, F157 2.05, O133 1.90, O135 2.04, O127 2.10, O119 2.28", "F155": "Ti142 1.81", "F157": "H158 1.14, Ti139 2.05", "H158": "F157 1.14, O159 1.21", "O159": "H160 0.97, H161 0.98, H158 1.21", "H160": "O159 0.97", "H161": "O159 0.98"}, "bader_charges_e": {"Ti139": 2.44, "F155": -0.66, "F157": -0.71, "H158": 0.7, "O159": -1.17, "H160": 0.64, "H161": 0.66, "sum over the atoms from the gas": 0.12}, "gap_eV": {"r²SCAN+rVV10": 2.92, "HSE06-D3(BJ)": 4.07}, "dipole_e_Å": 0.47}, {"state": "the path's start", "is": "a minimum", "energy_eV": -0.86, "lengths_Å": {"Ti139–F157": 2.02, "O159–H158": 1.01, "O133–H160": 3.06, "F157–H158": 3.55, "O159–H160": 0.99, "Ti139–O133": 2.01}, "other_bonds_since_the_reactants": "Ti121–F157 formed"}, {"state": "the saddle", "is": "a saddle", "energy_eV": -0.31, "lengths_Å": {"Ti139–F157": 1.99, "O159–H158": 0.98, "O133–H160": 1.51, "F157–H158": 3.56, "O159–H160": 1.05, "Ti139–O133": 2.06}, "angles_deg": {"H158–F157–Ti139": 65, "O133–Ti139–F157": 74, "F157–H158–O159": 98, "H160–O159–H158": 102, "O159–H160–O133": 165, "Ti139–O133–H160": 99}, "imaginary_wavenumber_per_cm": 66, "stiff_vibrations_per_cm": [1559, 1735, 2331, 3338, 3607], "bonded_neighbours_Å": {"O133": "Ti126 2.00, Ti142 2.01, Ti139 2.06", "Ti139": "F151 1.81, F157 1.99, F148 2.02, O135 1.98, O119 1.98, O127 2.04, O133 2.06", "F157": "Ti139 1.99, Ti121 2.07", "H158": "O159 0.98", "O159": "H158 0.98, H161 0.99, H160 1.05", "H160": "O159 1.05"}, "bader_charges_e": {"O133": -1.22, "Ti139": 2.43, "F157": -0.69, "H158": 0.67, "O159": -1.18, "H160": 0.66}, "gap_eV": {"r²SCAN+rVV10": 2.93, "HSE06-D3(BJ)": 4.07}, "dipole_e_Å": 0.66, "other_bonds_since_the_reactants": "Ti121–F157 formed"}, {"state": "the path's end", "is": "a minimum", "energy_eV": -0.34, "lengths_Å": {"Ti139–F157": 1.98, "O159–H158": 0.96, "O133–H160": 1.08, "F157–H158": 3.8, "O159–H160": 1.42, "Ti139–O133": 2.11}, "stiff_vibrations_per_cm": [1431, 1583, 1931, 3740, 3834], "bonded_neighbours_Å": {"O133": "H160 1.08, Ti142 2.08, Ti126 2.09, Ti139 2.11", "Ti139": "F151 1.78, F157 1.98, F148 2.01, O135 1.97, O119 2.01, O127 2.04, O133 2.11", "F157": "Ti139 1.98, Ti121 2.08", "H158": "O159 0.96", "O159": "H158 0.96, H161 0.97", "H160": "O133 1.08"}, "bader_charges_e": {"O133": -1.27, "Ti139": 2.43, "F157": -0.68, "H158": 0.63, "O159": -1.15, "H160": 0.65}, "gap_eV": {"r²SCAN+rVV10": 2.94, "HSE06-D3(BJ)": 4.08}, "dipole_e_Å": 0.51, "other_bonds_since_the_reactants": "Ti121–F157 formed"}, {"state": "the surface after the step", "is": "a minimum", "lengths_Å": {"Ti139–F157": 2.0, "O133–H160": 0.97, "Ti139–O133": 2.12}, "stiff_vibrations_per_cm": [3661], "bonded_neighbours_Å": {"O133": "H160 0.97, Ti142 2.11, Ti126 2.11, Ti139 2.12", "Ti139": "F151 1.76, F148 1.98, F157 2.00, O135 1.93, O119 2.03, O127 2.07, O133 2.12", "F157": "Ti139 2.00, Ti121 2.05", "H160": "O133 0.97"}, "bader_charges_e": {"O133": -1.25, "Ti139": 2.43, "F157": -0.68, "H160": 0.64}, "gap_eV": {"r²SCAN+rVV10": 2.94, "HSE06-D3(BJ)": 4.08}, "band_edges_from_the_vacuum_eV": {"r²SCAN+rVV10": {"highest_filled": -9.58, "lowest_empty": -6.64}, "HSE06-D3(BJ)": {"highest_filled": -10.45, "lowest_empty": -6.36}}, "dipole_e_Å": 0.06, "other_bonds_since_the_reactants": "Ti121–F157 formed"}, {"state": "the leaving gas", "is": "a molecule of H₂O", "lengths_Å": {"O159–H158": 0.96}, "stiff_vibrations_per_cm": [1642, 3811, 3912], "bonded_neighbours_Å": {"H158": "O159 0.96", "O159": "H158 0.96, H161 0.96"}, "bader_charges_e": {"H158": 0.57, "O159": -1.14}, "homo_lumo_gap_eV": {"r²SCAN+rVV10": 7.22, "HSE06-D3(BJ)": 7.97}}]}, "structures": {"about": "Positions in Å of the reacting groups and the atoms that hold them, with the vacuum along +z. The minima and saddles are r²SCAN+rVV10's. The slab is periodic in its plane, so two bonded atoms may be printed a cell apart.", "the path's start": "O119 5.64 2.12 17.61; Ti121 5.66 3.96 18.42; Ti126 3.80 -1.02 18.24; O127 5.65 -0.66 18.52; O133 3.75 0.67 19.16; O135 7.56 0.68 19.12; Ti139 5.67 1.22 19.35; Ti142 1.87 1.10 19.21; F148 6.76 2.86 19.73; F151 5.63 0.70 21.12; F157 4.57 2.87 19.74; H158 4.51 -0.03 21.79; O159 3.68 -0.57 22.04; H160 3.71 -1.36 21.45; H161 2.88 -0.02 21.72", "the saddle": "O119 5.60 2.11 17.62; Ti121 5.65 3.97 18.40; Ti126 3.78 -1.07 18.26; O127 5.63 -0.61 18.49; O133 3.72 0.52 19.47; O135 7.55 0.70 19.10; Ti139 5.66 1.22 19.38; Ti142 1.82 1.11 19.24; F148 6.73 2.90 19.71; F151 5.80 0.83 21.15; F157 4.53 2.82 19.72; H158 4.39 0.33 22.26; O159 3.63 -0.18 21.90; H160 3.73 -0.03 20.87; H161 2.77 0.28 22.05", "the path's end": "O119 5.60 2.12 17.62; Ti121 5.66 3.97 18.39; Ti126 3.78 -1.10 18.27; O127 5.61 -0.59 18.50; O133 3.72 0.50 19.61; O135 7.55 0.71 19.07; Ti139 5.69 1.23 19.42; Ti142 1.75 1.12 19.27; F148 6.75 2.91 19.71; F151 5.89 0.82 21.14; F157 4.55 2.81 19.72; H158 4.42 0.15 22.42; O159 3.66 -0.26 21.99; H160 3.69 0.16 20.63; H161 2.86 0.13 22.36"}, "notes_on_the_results": {"doubts": ["At the path's start F157–H158 parted already. No saddle was located for that, and one may lie higher."]}, "run_times": ["search for the step's paths with the learned potential PET-MAD and D3(BJ) (161 atoms): 4,768 s on 16 vCPUs (AMD EPYC).", "starts for a second search with the learned potential PET-MAD and D3(BJ) (161 atoms): 551 s on 8 vCPUs (AMD EPYC).", "searches for saddles and their ends with a learned potential, and not DFT (161 atoms): 215 s on one shared H100.", "single points on a second search's paths with the learned potential PET-MAD and D3(BJ) (161 atoms): 346 s on 4 vCPUs (AMD EPYC).", "r²SCAN+rVV10 relaxation, with the learned potential PET-MAD choosing the steps, 13 runs (156 to 161 atoms): 62 to 227 s each on 16 vCPUs (AMD EPYC, AMD EPYC 9755, Intel Xeon).", "r²SCAN+rVV10 single point, with a search for lower electronic states, 16 runs (156 to 161 atoms): 93 to 395 s each on 16 vCPUs (AMD EPYC, Intel Xeon).", "r²SCAN+rVV10 relaxation of a molecule in the DFT code, with the learned potential PET-MAD choosing the steps, 3 runs (2 to 3 atoms): 11 to 40 s each on 8 vCPUs (AMD EPYC, Intel Xeon).", "r²SCAN+rVV10 single point of a molecule in the DFT code, with a search for lower electronic states, 3 runs (2 to 3 atoms): 12 to 34 s each on 8 vCPUs (AMD EPYC, Intel Xeon).", "r²SCAN+rVV10 search for saddles and their ends in the DFT code, with the learned potential PET-MAD choosing the steps (161 atoms): 2,379 s on 16 vCPUs (AMD EPYC).", "search for the lowest product with the learned potential PET-MAD and D3(BJ), 2 runs (158 to 161 atoms): 554 to 576 s each on 16 vCPUs (AMD EPYC).", "first guesses at the step's saddles with the learned potential PET-MAD and D3(BJ) (158 atoms): 529 s on 16 vCPUs (AMD EPYC).", "relaxations with a learned potential, and not DFT (158 atoms): 48 s on one shared H100.", "checks of the proposed structures with the learned potential PET-MAD and D3(BJ) (158 atoms): 28 s on 8 vCPUs (AMD EPYC).", "rev-vdW-DF2 single point of a molecule in the DFT code, with a search for lower electronic states, 3 runs (2 to 3 atoms): 9 to 19 s each on 8 vCPUs (AMD EPYC, Intel Xeon).", "RPBE single point of a molecule in the DFT code, with a search for lower electronic states, 3 runs (2 to 3 atoms): 6 to 12 s each on 8 vCPUs (AMD EPYC, Intel Xeon).", "HSE06-D3(BJ) single point of a molecule in the DFT code, with a search for lower electronic states, 3 runs (2 to 3 atoms): 12 to 21 s each on 8 vCPUs (AMD EPYC, Intel Xeon).", "ωB97M-V single point of a molecule in the DFT code, with a search for lower electronic states, 3 runs (2 to 3 atoms): 30 to 66 s each on 8 vCPUs (AMD EPYC, Intel Xeon).", "rev-vdW-DF2 single point, with a search for lower electronic states (156 atoms): 150 s on 16 vCPUs (Intel Xeon).", "RPBE single point, with a search for lower electronic states (156 atoms): 166 s on 16 vCPUs (Intel Xeon).", "HSE06-D3(BJ) single point, with a search for lower electronic states (156 atoms): 721 s on 16 vCPUs (Intel Xeon).", "ωB97M-V single point, with a search for lower electronic states (156 atoms): 2,177 s on 16 vCPUs (Intel Xeon).", "rev-vdW-DF2 single points on 4 structures in the DFT code, with a search for lower electronic states (161 atoms): 366 s on 16 vCPUs (AMD EPYC).", "RPBE single points on 4 structures in the DFT code, with a search for lower electronic states (161 atoms): 325 s on 16 vCPUs (Intel Xeon).", "HSE06-D3(BJ) single points on 4 structures in the DFT code, with a search for lower electronic states (161 atoms): 2,241 s on 16 vCPUs (AMD EPYC).", "ωB97M-V single points on 4 structures in the DFT code, with a search for lower electronic states (161 atoms): 6,878 s on 16 vCPUs (AMD EPYC).", "r²SCAN+rVV10 force constants by finite differences in the DFT code, 5 runs (156 to 161 atoms): 730 to 1,243 s each on 16 vCPUs (AMD EPYC, Intel Xeon).", "r²SCAN+rVV10 force constants by finite differences in the DFT code, 3 runs (2 to 3 atoms): 25 to 79 s each on 8 vCPUs (AMD EPYC, Intel Xeon)."]}